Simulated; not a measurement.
{"formula": "LaPuO2Te", "space_group": "I4mm", "property": "magnetic ground state among collinear orders", "method": {"name": "r²SCAN", "program": "dft", "known_error": "On compounds of Ce, Yb and the actinides in our tests, it told rightly whether a magnet has a net moment or is an antiferromagnet in 29 of 41, and gave moments to 30 of 43 that have no magnetic order."}, "notes": ["The moments are spins alone, and a site's is that within a sphere whose radius is about 0.4 of its atom's shortest bond.", "The values with spin–orbit coupling rest on a further run, with no atom moved and the spins started along c. All the others leave it out. A small change in an actinide's spin doesn't show that the coupling matters little.", "A partly filled 5f shell has several states in r²SCAN, and a calculation can end in one that is up to 0.1 eV per atom above the lowest, with another gap and another ranking of the magnetic orders.", "The moments on plutonium are the spins alone, without the orbital moment, which opposes the spin and is usually as large or larger. The real moments on plutonium, and their order, may be quite different, or they may vanish. With five 5f electrons plutonium's real moment is about 1 μB at most, and with six it is zero, so a larger spin here doesn't mean a larger real moment.", "r²SCAN puts the filled 5f levels of plutonium too high and the empty ones too low, so the real gap may be much wider than r²SCAN's, as it was by 1.5 to 2 eV in our tests of three dioxides."], "caution": "Some of these results are doubtful; see the notes after them.", "values": {"magnetic_order": "ferromagnetic", "kind_of_order_is_decided_in_this_method": false, "net_moment_μB_per_formula_unit": 5.0, "magnetisation_T": 0.54, "site_moments_μB": {"Pu": 4.31, "Te": -0.03}, "with_spin_orbit": {"sizes_of_spin_moments_μB": {"Pu": 4.13}, "net_spin_moment_μB_per_formula_unit": 4.84}, "without_it_on_the_same_k_points": {"sizes_of_spin_moments_μB": {"Pu": 4.31}, "net_spin_moment_μB_per_formula_unit": 5.0}, "list_of_orders_from_another_structure_or_filling": [{"order": "spins opposed in half of the Pu–Pu pairs at 4.08 Å and half at 7.08 Å", "energy_meV_per_magnetic_atom": -238}, {"order": "spins opposed in all of the Pu–Pu pairs at 4.08 Å and half at 7.08 Å", "energy_meV_per_magnetic_atom": -199}, {"order": "parallel spins", "energy_meV_per_magnetic_atom": 0}, {"order": "spins opposed in none of the Pu–Pu pairs at 4.08 Å and all at 7.08 Å", "energy_meV_per_magnetic_atom": 2.6}]}, "structure": {"cell": {"a": 4.069, "c": 12.991}, "sites": [["La", "2a", 0, 0, 0], ["Pu", "2a", 0, 0, 0.3154], ["O", "4b", 0, 0.5, 0.4043], ["Te", "2a", 0, 0, 0.6599]], "relaxed_in": "r²SCAN", "starting_structure": "a calculated one from the Alexandria database"}, "ground_state": {"method": "r²SCAN", "program": "dft", "energy_above_hull_meV_per_atom": 3}, "notes_on_the_results": {"notes": ["Opposed spins lay about as low or lower in the rougher runs, and that order may not have been relaxed in the structure by which parallel spins then gained, so the kind of order isn't decided.", "By their coarse meshes of k-points, the list's energies can be several meV off.", "This is the lowest state found from eight collinear starts. The list's distances and energies, per Pu, are from rougher runs with fewer k-points, on the structure to which parallel spins first relaxed. With the two compared states relaxed and with the full k-points, the best other state lies 8.7 meV per Pu higher. In the list, the states at 0 and +2.6 are metals.", "Parallel spins gain 259 meV per Pu on leaving the crystal's symmetry, under which the electrons share a degenerate level's orbitals equally. That comes from filling some of those orbitals rather than others, together with the distortion, and mostly from the filling if the atoms hardly move.", "Spin–orbit coupling, which the search of orders leaves out, splits an f shell's levels by itself, so the real crystal may gain nothing by distorting.", "A distortion to a lower symmetry strains the crystal by up to 0.7% and shifts atoms by up to 0.07 Å, which is averaged out in the structure that is given. Before that averaging, Pu has 4 O (1 at 2.28, 2 at 2.34 and 1 at 2.39 Å).", "Another order, which lay 2.6 meV per Pu above parallel spins in the rougher runs, has no final run on this state's structure. So their lead may be smaller.", "The list is from before parallel spins gained 259 meV per Pu, so its differences hold much of that gain, and aren't couplings of the spins."]}}